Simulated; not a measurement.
{"material": "amorphous SiO₂/largely crystalline HfO₂ with an oxide layer of 50% In and 50% Mo", "family": "dipole layers between amorphous silica and largely crystalline hafnia", "design": {"dopant": "Mo", "codopant": "In", "share": 50}, "added_cations_1e14_per_cm2": {"In": 3.63, "Mo": 3.63}, "method": "Learned potentials made this structure. NEP89 quenched the two films, and PET-MAD relaxed them, and then, with every mass set to 25 u, melted the middle of the stack at 5000 K, held it at 3200 K for 4.5 ps, cooled it to 1400 K in 9 ps and then to 100 K, and relaxed it. r²SCAN at 500 eV (PAW, Γ point, dipole correction) then relaxed it for up to 12 steps, towards 0.12 eV/Å. Atoms tagged 0 stayed where the potentials put them, and those tagged 2 moved as one body. The undoped stacks' and crystalline oxides' values were calculated beforehand in the DFT code, with the same PAW files. A threshold shift is the vacuum step of a blank, which is the same stack with a layer of HfO₂, less this stack's.", "check_against_measurements": "This method missed its check: for six elements, differences between mean shifts were 0.32 V off, where 0.25 was allowed and predicting no change gives 0.44. That supports a large change's direction, and not its size. The other quantities are unchecked. No measured shift was compared for In. No measured shift was compared for Mo.", "limits": "There is no silicon channel, gate metal or fixed charge, and the layer was put at the interface by hand. The potentials have no explicit long-range electrostatics. PET-MAD's energies favour large dipoles more than r²SCAN's do, so it probably exaggerates differences between layers. The slab's free faces can set its gap. The melt's height is fixed by an assumed volume for each oxide, which the added thickness mostly repeats.", "note": "This is one small glass. Its step scatters from glass to glass by 0.6 to 1.2 V, depending on the layer, so only the mean of many is a prediction. A state's shares are as the DFT code divides it among the atoms, and another division would give other shares.", "zero_of_the_shifts": "The blank only adds HfO₂ to HfO₂, which should shift nothing, yet its vacuum step lies 0.26 ± 0.05 V from that of the stack with no layer, for an unknown cause. So the zero of these shifts is unsure by about that much, and those from the blank were mostly more negative than the measured ones. This layer's mean shift is negative from the blank and positive from the stack with no layer, so the calculation doesn't show which way it moves a threshold.", "threshold_shift_of_all_cells_V": {"mean": -0.236, "standard_error": 0.079, "cells": 126, "mean_from_the_stack_with_no_layer": 0.022}, "r2SCAN": {"vacuum_step_hafnia_less_silica_eV": -1.525, "slab_gap_eV": 2.942, "highest_filled_state_shares": {"O": 0.94, "Si": 0.02, "Hf": 0.01, "In": 0.0, "Mo": 0.03}, "lowest_empty_state_shares": {"O": 0.41, "Si": 0.01, "Hf": 0.02, "In": 0.02, "Mo": 0.54}, "threshold_shift_V": 0.259, "largest_force_left_eV_per_angstrom": 0.746, "dopants": {"In": {"effective_coordination_number": 5.05, "oxygen_bond_angstrom": 2.154, "share_of_its_oxygens_on_Si": 0.18, "share_of_its_oxygens_on_Hf": 0.65}, "Mo": {"effective_coordination_number": 3.97, "oxygen_bond_angstrom": 1.785, "share_of_its_oxygens_on_Si": 0.11, "share_of_its_oxygens_on_Hf": 0.56}}, "Si_O_Si_bridges": 45, "oxygens_on_one_Si": 6, "O_O_bonds": 0}, "structure_from_the_learned_potentials": {"cell_angstrom": [10.5, 10.5, 30.0], "elements": "O O Si O O O O O O Si Si O Si Si Si O O O Si O O O Si O O O Si Si O O Si O O O Si O Si O O Si O O O O O Si O Si O Si Si O O Si Si Si O O O O O Si O O O O Si Si O O O O Hf O O Hf Hf O O Hf O O O Hf O O O O O O O O O Hf O O O Hf Hf O O Hf O Hf O O Hf O Hf O Hf O O O Hf O Hf Hf O O O O O Hf Hf O Hf Hf Hf Hf O O O O O O Hf O O O O Hf O O In O Mo Mo O In O O O In O O O In O O O O Mo O O O O Mo O O", "tags": "01111011100000101111101111100001011011100010001001100011011011101101010121122121111122211211222211222111122221212111122222112112111111221122222211111111111111111111111111", "positions_angstrom": [[4.499, 5.243, 8.142], [1.961, 2.668, 9.844], [4.29, 3.788, 12.151], [6.032, 9.106, 14.222], [2.32, 8.728, 11.746], [5.368, 9.921, 7.972], [4.528, 4.412, 13.617], [9.186, 0.005, 10.617], [7.775, 5.456, 11.227], [0.792, 3.009, 8.792], [7.914, 2.068, 6.518], [8.447, 5.785, 8.651], [2.76, 0.124, 5.778], [0.438, 2.083, 6.008], [7.658, 6.438, 9.913], [2.792, 8.955, 5.364], [8.668, 3.592, 13.141], [8.41, 7.892, 9.953], [8.121, 5.109, 12.784], [6.059, 6.605, 9.689], [10.01, 8.39, 11.937], [0.823, 3.657, 5.623], [3.352, 9.862, 11.271], [6.038, 1.03, 9.989], [7.427, 8.837, 12.013], [8.038, 2.253, 11.133], [1.905, 2.142, 11.385], [3.788, 9.513, 8.165], [1.086, 4.467, 8.074], [6.609, 2.054, 5.513], [2.963, 7.455, 6.195], [4.783, 9.522, 11.954], [4.731, 3.863, 5.888], [5.45, 2.688, 11.942], [4.618, 5.83, 9.689], [4.02, 1.155, 5.359], [2.759, 7.158, 11.722], [1.303, 6.386, 11.808], [6.696, 0.651, 12.604], [8.201, 5.135, 7.194], [9.337, 1.757, 5.765], [6.716, 5.608, 6.625], [0.318, 1.831, 11.754], [8.079, 3.522, 7.222], [2.84, 0.066, 7.397], [6.01, 0.874, 8.388], [4.552, 4.669, 10.811], [5.057, 2.26, 6.046], [9.622, 5.495, 6.424], [9.494, 1.643, 10.767], [6.55, 1.69, 11.385], [3.342, 8.028, 7.672], [1.396, 0.926, 5.318], [5.08, 5.308, 6.613], [0.064, 7.042, 12.615], [5.628, 4.811, 14.741], [7.493, 1.018, 7.709], [2.748, 0.797, 11.601], [3.7, 6.938, 13.005], [1.676, 6.366, 6.212], [3.454, 6.824, 10.273], [6.206, 9.633, 12.701], [9.888, 2.654, 9.547], [4.261, 6.503, 5.814], [3.493, 9.728, 9.7], [6.897, 5.36, 13.816], [0.707, 5.04, 6.561], [8.765, 8.987, 11.101], [0.707, 1.94, 7.59], [2.747, 3.26, 12.202], [5.08, 1.998, 7.658], [9.583, 2.808, 17.822], [9.088, 4.836, 23.144], [5.595, 0.131, 21.042], [7.383, 6.631, 18.925], [3.837, 2.249, 24.249], [7.337, 2.25, 24.251], [0.552, 4.799, 15.929], [5.586, 6.198, 24.624], [0.542, 9.162, 20.023], [1.957, 10.223, 21.094], [2.275, 7.532, 16.09], [9.63, 7.636, 20.003], [8.41, 8.223, 18.028], [0.333, 8.972, 22.868], [9.089, 3.394, 24.673], [3.836, 8.972, 22.864], [1.789, 7.545, 20.319], [8.692, 10.083, 17.224], [3.84, 6.25, 22.665], [5.552, 0.82, 16.702], [4.225, 5.003, 19.444], [7.331, 8.97, 22.866], [9.081, 10.084, 23.151], [7.334, 6.252, 22.665], [9.082, 0.95, 24.623], [1.551, 5.41, 18.546], [0.287, 5.842, 20.25], [5.584, 10.088, 23.154], [7.341, 3.722, 22.857], [2.086, 3.391, 24.667], [0.237, 1.766, 20.723], [2.179, 5.111, 21.048], [2.642, 3.736, 19.482], [8.842, 5.219, 20.945], [0.337, 6.252, 22.664], [5.589, 4.838, 23.142], [5.585, 0.953, 24.63], [0.333, 7.495, 24.254], [9.37, 10.267, 21.06], [3.835, 7.496, 24.254], [5.887, 3.685, 15.837], [9.081, 8.64, 24.678], [5.551, 7.134, 20.916], [8.42, 3.717, 19.265], [0.313, 3.684, 19.994], [7.482, 7.254, 20.752], [0.335, 2.248, 24.247], [2.084, 6.196, 24.62], [3.839, 3.72, 22.855], [2.085, 0.949, 24.62], [0.333, 1.001, 22.664], [4.084, 7.354, 18.479], [7.479, 0.564, 20.399], [7.331, 7.496, 24.255], [2.263, 2.269, 20.816], [2.932, 8.796, 17.724], [2.084, 10.083, 23.148], [5.618, 2.668, 17.643], [3.671, 6.629, 20.421], [7.725, 1.326, 15.021], [3.565, 10.063, 19.024], [7.072, 1.793, 18.864], [0.354, 0.584, 19.129], [3.842, 1.001, 22.666], [2.084, 8.639, 24.676], [3.729, 0.821, 20.477], [4.254, 2.353, 19.192], [7.332, 1.002, 22.667], [0.337, 3.721, 22.853], [5.582, 8.643, 24.682], [2.088, 4.835, 23.142], [9.085, 6.198, 24.622], [5.587, 3.396, 24.668], [5.708, 6.198, 17.762], [8.459, 3.922, 15.856], [0.402, 4.236, 17.518], [8.831, 2.682, 14.783], [3.613, 0.865, 14.289], [6.937, 9.998, 15.969], [9.608, 7.295, 16.54], [8.742, 2.286, 20.697], [0.208, 9.653, 15.467], [0.011, 0.778, 17.083], [10.392, 1.992, 15.291], [6.66, 4.276, 18.351], [3.754, 2.491, 16.542], [4.302, 7.81, 14.721], [5.109, 6.107, 15.659], [2.137, 0.258, 16.74], [1.698, 2.982, 17.788], [0.66, 7.442, 14.073], [0.541, 7.998, 15.78], [9.397, 6.047, 13.053], [0.854, 8.728, 18.01], [9.587, 5.291, 18.452], [4.164, 9.29, 16.157], [3.705, 0.821, 15.976], [7.502, 9.115, 19.717], [6.811, 8.1, 16.902]]}, "structure_after_r2SCAN": {"cell_angstrom": [10.5, 10.5, 30.0], "elements": "O O Si O O O O O O Si Si O Si Si Si O O O Si O O O Si O O O Si Si O O Si O O O Si O Si O O Si O O O O O Si O Si O Si Si O O Si Si Si O O O O O Si O O O O Si Si O O O O Hf O O Hf Hf O O Hf O O O Hf O O O O O O O O O Hf O O O Hf Hf O O Hf O Hf O O Hf O Hf O Hf O O O Hf O Hf Hf O O O O O Hf Hf O Hf Hf Hf Hf O O O O O O Hf O O O O Hf O O In O Mo Mo O In O O O In O O O In O O O O Mo O O O O Mo O O", "tags": "01111011100000101111101111100001011011100010001001100011011011101101010121122121111122211211222211222111122221212111122222112112111111221122222211111111111111111111111111", "positions_angstrom": [[4.499, 5.243, 8.142], [1.956, 2.686, 9.858], [4.298, 3.861, 12.152], [6.134, 9.25, 14.246], [2.353, 8.788, 11.684], [5.368, 9.921, 7.972], [4.586, 4.684, 13.504], [9.17, 0.097, 10.581], [8.026, 5.675, 11.243], [0.792, 3.009, 8.792], [7.914, 2.068, 6.518], [8.447, 5.785, 8.651], [2.76, 0.124, 5.778], [0.438, 2.083, 6.008], [7.687, 6.516, 9.876], [2.792, 8.955, 5.364], [8.828, 3.837, 13.205], [8.227, 8.061, 9.779], [8.278, 5.337, 12.819], [6.088, 6.53, 9.716], [10.049, 8.317, 11.537], [0.823, 3.657, 5.623], [3.404, 9.919, 11.266], [6.066, 1.113, 9.983], [7.519, 8.913, 12.024], [8.07, 2.361, 11.198], [1.928, 2.185, 11.408], [3.788, 9.513, 8.165], [1.086, 4.467, 8.074], [6.609, 2.054, 5.513], [2.963, 7.455, 6.195], [4.828, 9.565, 11.974], [4.731, 3.863, 5.888], [5.497, 2.798, 11.974], [4.629, 5.826, 9.68], [4.02, 1.155, 5.359], [2.839, 7.234, 11.73], [1.408, 6.388, 11.717], [6.701, 0.727, 12.562], [8.201, 5.135, 7.194], [9.337, 1.757, 5.765], [6.716, 5.608, 6.625], [0.328, 1.89, 11.777], [8.079, 3.522, 7.222], [2.84, 0.066, 7.397], [6.01, 0.874, 8.388], [4.459, 4.628, 10.734], [5.057, 2.26, 6.046], [9.622, 5.495, 6.424], [9.498, 1.718, 10.784], [6.569, 1.79, 11.381], [3.342, 8.028, 7.672], [1.396, 0.926, 5.318], [5.08, 5.308, 6.613], [0.165, 7.138, 12.417], [5.659, 5.217, 14.615], [7.493, 1.018, 7.709], [2.781, 0.843, 11.61], [3.71, 7.131, 13.076], [1.676, 6.366, 6.212], [3.574, 6.906, 10.303], [6.276, 9.704, 12.7], [9.886, 2.694, 9.544], [4.261, 6.503, 5.814], [3.542, 9.792, 9.695], [6.986, 5.655, 13.734], [0.707, 5.04, 6.561], [8.739, 9.055, 10.956], [0.707, 1.94, 7.59], [2.767, 3.29, 12.254], [5.08, 1.998, 7.658], [9.774, 4.256, 17.736], [9.344, 5.844, 23.09], [5.838, 1.07, 20.949], [7.611, 7.186, 19.266], [4.093, 3.258, 24.195], [7.593, 3.259, 24.197], [0.781, 5.854, 15.913], [5.842, 7.207, 24.57], [0.7, 10.17, 20.11], [2.202, 11.167, 21.049], [2.317, 8.158, 16.108], [9.848, 8.589, 20.266], [8.991, 8.605, 18.1], [0.589, 9.981, 22.814], [9.345, 4.402, 24.619], [4.092, 9.98, 22.81], [2.13, 8.586, 20.109], [8.933, 10.412, 17.134], [4.097, 7.259, 22.611], [5.856, 1.259, 16.473], [4.662, 5.842, 19.838], [7.587, 9.979, 22.812], [9.337, 11.093, 23.097], [7.591, 7.26, 22.611], [9.338, 1.959, 24.569], [1.946, 6.422, 18.567], [0.614, 6.837, 20.283], [5.84, 11.097, 23.1], [7.597, 4.73, 22.803], [2.342, 4.4, 24.613], [0.407, 2.799, 20.591], [2.432, 6.103, 21.045], [3.004, 4.681, 19.484], [9.301, 6.022, 20.998], [0.593, 7.261, 22.61], [5.845, 5.847, 23.088], [5.841, 1.962, 24.576], [0.589, 8.504, 24.2], [9.601, 11.308, 21.009], [4.091, 8.505, 24.2], [5.905, 4.082, 15.684], [9.337, 9.648, 24.624], [5.665, 8.484, 20.953], [8.646, 5.078, 19.226], [0.671, 4.682, 19.829], [7.564, 8.409, 20.792], [0.591, 3.257, 24.193], [2.34, 7.205, 24.566], [4.095, 4.729, 22.801], [2.341, 1.958, 24.566], [0.589, 2.01, 22.61], [4.348, 7.998, 18.442], [7.708, 1.457, 20.209], [7.587, 8.504, 24.201], [2.501, 3.156, 20.676], [2.947, 9.322, 17.852], [2.34, 11.092, 23.094], [5.886, 3.156, 17.455], [3.957, 7.591, 20.444], [8.186, 1.161, 14.666], [3.692, 10.805, 18.914], [7.278, 2.233, 18.52], [0.542, 1.548, 19.033], [4.098, 2.01, 22.612], [2.34, 9.648, 24.622], [3.961, 1.66, 20.32], [4.527, 3.186, 19.07], [7.588, 2.01, 22.613], [0.593, 4.73, 22.799], [5.838, 9.651, 24.628], [2.344, 5.844, 23.088], [9.341, 7.207, 24.568], [5.843, 4.404, 24.614], [5.974, 6.843, 17.749], [8.263, 3.625, 15.942], [0.783, 5.243, 17.514], [9.018, 2.726, 14.738], [3.851, 1.124, 14.227], [7.118, 10.201, 16.0], [9.737, 7.897, 16.283], [8.901, 3.321, 20.346], [0.421, 10.038, 15.147], [0.277, 0.914, 16.98], [10.626, 2.372, 15.443], [6.857, 4.938, 18.178], [3.922, 2.749, 16.499], [4.295, 8.181, 14.738], [5.218, 6.511, 15.569], [2.334, 0.516, 16.631], [2.14, 4.08, 17.666], [0.923, 7.853, 13.678], [0.668, 8.355, 15.366], [9.542, 6.281, 13.188], [0.721, 9.553, 18.127], [9.973, 6.633, 18.479], [4.404, 9.633, 16.29], [3.957, 1.104, 15.914], [7.798, 9.977, 19.589], [7.249, 8.391, 17.04]]}, "run_times": ["melt and quench of 2 cells with the learned potential PET-MAD, 64 runs (170 atoms): 1,964 to 9,350 s each on 4 vCPUs (AMD EPYC, Intel Xeon).", "r²SCAN relaxation, 128 runs (170 atoms): 116 to 1,309 s each on 16 vCPUs (AMD EPYC, Intel Xeon).", "HSE06 single point, 4 runs (170 atoms): 805 to 995 s each on 16 vCPUs (Intel Xeon)."]}